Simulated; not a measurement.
{"formula": "AgAl2", "space_group": "P-3m1", "property": "optical response and colour of a metal", "method": {"name": "r²SCAN", "program": "dft", "known_error": "In our tests on 21 metals, its reflectance near 633 nm missed the measured one by 4 percentage points in the median, but by 19 to 28 in copper, TiN and AuAl₂, and in an earlier test by 38 in VN."}, "notes": ["The spectrum is that of independent particles, without local fields or spin–orbit coupling. The free electrons' damping isn't calculated, but taken as 0.1 eV. The transitions between bands are smeared by 0.1 eV, and their lifetimes, which would smooth peaks and dips, are left out.", "A reflectance is a flat surface's at normal incidence, and the colour is that of its mirror reflection in daylight. They and ε are means over polarisations. The film is free-standing and has that mean ε, and the sunlight is AM1.5G. The sphere is far smaller than the wavelength, and a value for a range is a mean over photon energy. The dip is the lowest clear local minimum from 390 to 750 nm, and its place is only rough.", "r²SCAN puts the filled d bands of Ag too high, so any transitions from them begin too low, in a true metal by some tenths of an eV.", "The lowest plasmon is taken as the first energy at which ε₁ rises through zero with an ε₂ under 2, or under 5 if that zero is sharp. The strongest peak of energy loss can lie far higher. Over 8 eV ε₁ often grazes zero, so the plasmon can be many eV wide, and another zero could have counted. Its energy hasn't been tested against measurement."], "structure": {"cell": {"a": 2.938, "c": 6.57}, "sites": [["Ag", "1a", 0, 0, 0], ["Al", "2d", "1/3", "2/3", 0.3322]], "relaxed_in": "r²SCAN", "starting_structure": "a calculated one from the Alexandria database"}, "values": {"unscreened_plasma_energy_of_free_electrons_eV": 8.12, "least_unscreened_plasma_energy_over_polarisations_eV": 6.76, "polarisation_of_plasmon_and_onset": "across c", "lowest_plasmon_eV": 12.33, "interband_onset_eV": null, "reflectance_percent": {"450 nm": 79, "550 nm": 75, "633 nm": 80, "650 nm": 80}, "permittivity_at_633_nm": {"ε1": -27, "ε2": 26}, "dip_in_reflectance": {"wavelength_nm": 550, "reflectance_percent": 75}, "interband_ε2": {"0.5 eV": 85, "0.75 eV": 64, "1 eV": 43, "1.25 eV": 45, "1.5 eV": 47, "2 eV": 24, "3 eV": 12, "5 eV": 2.4}, "plasmonic_quality_−ε1/ε2_at_633_nm": 1.1, "colour_CIELAB": {"L*": 90, "a*": 3, "b*": -2, "C*": 3}, "sunlight_absorbed_by_an_opaque_piece_percent": 21, "daylight_through_a_10_nm_film_percent": 13, "width_of_hyperbolic_range_eV": 0.0, "absorption_of_a_small_sphere_in_water_um2_per_um3": {"400 to 700 nm": 7.1, "700 to 1350 nm": 1.9}, "mean_interband_ε2_from_800_to_2500_nm": 54}, "ground_state": {"method": "r²SCAN", "program": "dft", "energy_above_hull_meV_per_atom": 4, "magnetic_order": "none"}, "notes_on_the_results": {"notes": ["The free electrons' plasma energy is 8.12 eV (8.7 across c and 6.8 along c). The plasmon is given for light polarised across c, where the crystal conducts best. With the transitions between bands, the lowest plasmon lies at 12.33 eV, where that polarisation's ε₁ rises through zero and ε₂, with the free electrons' part, is 0.88.", "Up to 8 eV, the mean ε₂ of the transitions between bands has a local peak of 91 at 0.4 eV. For light polarised across c, the ε₂ of the transitions between bands is already over 1 at 0.3 eV, the lowest energy that is looked at, so no onset is given. A clear window, in which it stays under 1 just above the plasmon, is looked for only where the plasmon lies under 5 eV.", "At 633 nm, depending on the polarisation, it reflects 82% across c and 74% along c, a contrast of 8 points.", "The absorption of a small sphere of it in water has no strong, clear peak between 0.5 and 5 eV, but rises to 90 μm² per μm³ by 5 eV. The sphere's plasmon needs ε₁ near −3.5 and a small ε₂.", "From 0.96 eV to 1.45 eV, ε₁ is negative for one polarisation and positive for another. But to count as hyperbolic it has to be larger in size than ε₂ in both, and no such range is 0.05 eV wide. Within that stretch it comes nearest at 1.16 eV, where ε is −58 + 47i across c and 13 + 51i along c."]}, "run_times": {"this_property": ["r²SCAN single point with independent-particle optics (3 atoms, 1,575 k-points, 30 bands, k·p interpolation between the k-points): 25 s on 4 vCPUs (AMD EPYC)."]}}